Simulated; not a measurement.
{"what": "The passage of one Ni atom through monolayer 1H-NbS₂ with no defect.", "series": ["Metals through monolayer 1H-NbS₂ with no defect (the metal changes)", "Ni through openings in monolayer 1H-NbS₂ (the opening changes)", "Ni through sheets with no defect (the sheet changes)"], "method": "Plane-wave PAW DFT in our DFT code, with a smooth cutoff about 480 eV, Gaussian smearing of 0.1 eV, a dipole correction and a search for lower electronic states at each minimum and top. Structures, and every value that names no other method, are from rev-vdW-DF2 on a shifted 2×2 k-mesh, at its own lattice constant. The values of r²SCAN+rVV10, RPBE are single points at those structures, and not their own minima or saddles. RPBE has no dispersion. In our tests r²SCAN+rVV10 made cells of this sheet magnetic with no guest, which is probably false and makes that method's values noisy. Each value under energies includes the change that rev-vdW-DF2 gave on a shifted 4×4 k-mesh. The periodic cell is neutral, with one guest, and the sheet free-standing, with no substrate, metal film or field. Energies are static, with no zero-point or thermal terms, and with collinear spin and no spin–orbit coupling.", "search": "The learned potential PET-MAD-S 1.6 proposed the structures: it dropped the atom on up to ten spots of each face (or of one, where they're alike) and put it at 16 random places in the sheet, all within 2.5 Å of the cell's middle, and relaxed 13 ways through, of which 3 had their minima relaxed in DFT. The minima and tops given here were then relaxed in rev-vdW-DF2, with every atom free and the cell fixed, the tops by a climbing elastic band. The atom was also dropped on any of the usual sites that those lacked in rev-vdW-DF2 itself. The path is the lowest over all those hops, which may be joined through copies by symmetry. Hops that looked far lower than the highest weren't climbed. No path was tried on which the atom stays behind in place of one of the sheet's, so a lower route may exist.", "lab_check": "The barriers are unchecked, as we found no measured one for a metal's passage through a known opening. Against related measurements, mostly on supported sheets or bulk crystals, r²SCAN+rVV10 missed two of our marks. Taking a top under the free atom's energy plus 0.3 eV as passable, it gave 4 of 5 reported outcomes (3 of them inferred with DFT's help), but not the only one that was blocked, Au at bilayer silica. For K on graphene it gave a binding 46% (0.46 eV) stronger, and a height just over 7% lower, than those on graphite, against marks of 25% and 7%. It met our marks on 6 bond lengths in graphene's holes (1.2% off on average; 4 are EXAFS fits of N-doped carbon powders) and on adatoms' sites and magnetism (5 of 6 right, but not Co's site).", "known_errors": "The search can miss a lower path or minimum. A second one, with other random starts and twice the effort, moved 5 of 58 random cases' barriers by over 0.1 eV: one down by 0.4 eV (53%), and four up by 8 to 14%. Another learned potential led DFT to a barrier over 0.1 eV lower in 2 of 27 (by 4 to 5%), and to such a deeper minimum in 1 of 28 (by 7% of its binding). Cells about twice as large moved 10 barriers by 0.05 eV on average (1.5% of their mean, but 45% of the smallest), and their binding energies by up to 7%, though the cases that depend most on the k-mesh weren't among them. In 4 cases VASP, on the same structures, differed by up to 0.02 eV in the barrier (at most 8%) and up to 0.13 eV in the binding energy (29% of that one).", "definitions": "A minimum counts if the guest has pulled none of the sheet's atoms from its place, or else only where no other was found. A landing is the lowest such one that an atom dropped from that side relaxed into, which can lie within the sheet, or at which the proposed paths stopped at over 2.1 Å from the middle on that side, if the way from there has the same top. A barrier is the path's top over that landing, so it leaves out the energy to get away again afterwards. The binding energy is the free atom's and the empty sheet's, less that of the deepest minimum that counts, which needn't lie on the path. A height is over the sheet's middle plane, as that lies about the atom. The solid metal is fcc Ni.", "empty_sheet": {"cell": "Nb16S32", "unstrained_lattice_constant_A": 3.332, "faces_are_alike": true, "widest_straight_channel_radius_to_the_nuclei_A": 1.91, "cell_moment_muB": {"rev-vdW-DF2": 0.0, "r²SCAN+rVV10": 0.0, "RPBE": 0.03}, "work_function_of_the_upper_face_eV": 6.26}, "free_atom_moment_muB": {"rev-vdW-DF2": 2.0, "r²SCAN+rVV10": 2.0, "RPBE": 2.0}, "energies": {"barrier_from_above_eV": {"rev-vdW-DF2": 2.43, "r²SCAN+rVV10": 2.78, "RPBE": 2.41}, "binding_energy_eV": {"rev-vdW-DF2": 4.58, "r²SCAN+rVV10": 4.17, "RPBE": 3.72}, "top_over_the_free_atom_eV": {"rev-vdW-DF2": -2.15, "r²SCAN+rVV10": -1.39, "RPBE": -1.31}, "deepest_minimum_over_the_solid_metal_eV": {"rev-vdW-DF2": 0.3}, "top_over_the_solid_metal_eV": {"rev-vdW-DF2": 2.73}}, "agreement": {"barrier_from_above": "The 3 functionals span 0.37 eV (15% of rev-vdW-DF2's value), and agree on the sign.", "binding_energy": "The 3 functionals span 0.86 eV (19% of rev-vdW-DF2's value), and agree on the sign.", "top_over_the_free_atom": "The 3 functionals span 0.84 eV (39% of rev-vdW-DF2's value), and agree on the sign."}, "rates": {"about": "log₁₀ of the passages a second of an atom at the upper landing, by Arrhenius's law with an assumed, and not calculated, attempt frequency of 10¹³ per second. It leaves out getting away on the far side, and the atom's leaving by easier ways.", "at_100_C": {"rev-vdW-DF2": -19.8, "r²SCAN+rVV10": -24.5, "RPBE": -19.5, "spread_in_decades": 5.0}, "at_400_C": {"rev-vdW-DF2": -5.2, "r²SCAN+rVV10": -7.8, "RPBE": -5.0, "spread_in_decades": 2.8}}, "landing_from_above": {"height_A": 1.87, "nearest_neighbours_A": {"S": [2.11, 2.11, 2.11], "Nb": [2.74, 2.74, 2.74]}, "guest_hirshfeld_moment_muB": 0.0, "guest_bader_charge_e": 0.26, "largest_move_of_a_sheet_atom_A": 0.2, "cell_moment_muB": {"rev-vdW-DF2": 0.0, "r²SCAN+rVV10": 0.13, "RPBE": 1.62}, "work_function_of_the_upper_face_eV": 6.03}, "top_of_the_path": {"height_A": 0.21, "nearest_neighbours_A": {"S": [2.16, 2.17, 2.27], "Nb": [2.46, 2.49, 2.78, 2.91]}, "guest_hirshfeld_moment_muB": 0.0, "guest_bader_charge_e": 0.11, "sheet_bonds_opened": ["Nb–S from 2.49 to 3.82 Å", "Nb–S from 2.49 to 4.27 Å"], "largest_move_of_a_sheet_atom_A": 1.33, "cell_moment_muB": {"rev-vdW-DF2": 0.0, "r²SCAN+rVV10": 1.46, "RPBE": 0.0}, "work_function_of_the_upper_face_eV": 5.98, "energy_of_bending_the_sheet_alone_eV": 3.49}, "path": {"about": "From above to below, in rev-vdW-DF2, without the finer mesh. Energies count from the landing from above, and the images' include the smearing's entropy.", "steps": [{"minimum_eV": 0.0, "height_A": 1.87, "nearest_neighbours_A": {"S": [2.11, 2.11, 2.11], "Nb": [2.74, 2.74, 2.74]}}, {"hop": "not climbed, as it looked far lower than the highest"}, {"minimum_eV": 0.6, "height_A": 1.83, "nearest_neighbours_A": {"S": [2.07, 2.21, 2.22], "Nb": [2.36]}}, {"hop": "not climbed, as it looked far lower than the highest"}, {"minimum_eV": 0.78, "height_A": 0.96, "nearest_neighbours_A": {"S": [2.15, 2.24, 2.24, 2.28], "Nb": [2.39, 2.81, 2.81]}}, {"hop": "climbed", "top_eV": 2.44, "images_height_A": [0.96, 0.72, 0.21, -0.12, -0.54, -0.83, -0.96, -1.53, -1.83], "images_eV": [0.81, 1.65, 2.46, 2.43, 2.13, 1.13, 0.82, 0.79, 0.61], "images_cell_moment_muB": [0, 0, 0, 0, 0, 0, 0, 0, 0]}, {"minimum_eV": 0.6, "height_A": -1.83, "nearest_neighbours_A": {"S": [2.07, 2.21, 2.22], "Nb": [2.36]}}, {"hop": "not climbed, as it looked far lower than the highest"}, {"minimum_eV": 0.0, "height_A": -1.87, "nearest_neighbours_A": {"S": [2.11, 2.11, 2.11], "Nb": [2.74, 2.74, 2.74]}}], "higher_paths_tops_eV": [2.63, 2.63]}, "structures": {"about": "Cartesian positions in Å, from rev-vdW-DF2, of the guest and of 24 of the sheet's atoms about its way.", "cell": [[13.329, 0.0, 0.0], [-6.664, 11.543, 0.0], [0.0, 0.0, 17.0]], "empty": ["Nb 0.02 1.92 0.00", "S 1.66 0.96 1.58", "S 1.66 0.96 -1.58", "Nb -1.67 4.81 0.00", "S -0.01 3.85 1.56", "S -0.01 3.85 -1.56", "Nb 1.66 -0.95 0.00", "S 3.32 -1.92 1.56", "S 3.32 -1.92 -1.56", "Nb 3.31 1.93 0.00", "S -5.00 0.96 1.58", "S -5.00 0.96 -1.58", "Nb -5.00 -0.96 0.00", "S -3.34 -1.92 1.56", "S -3.34 -1.92 -1.56", "Nb -3.35 1.93 0.00", "S -1.67 0.96 1.55", "S -1.67 0.96 -1.55", "S -3.33 3.85 1.58", "S -3.33 3.85 -1.58", "Nb -0.02 -3.84 0.00", "Nb -1.66 -0.98 0.00", "S 0.00 -1.92 1.57", "S 0.00 -1.92 -1.57"], "landing_from_above": ["Ni 0.00 0.00 1.94", "Nb 0.00 1.99 0.07", "S 1.81 1.05 1.66", "S 1.64 0.95 -1.47", "Nb -1.64 4.80 -0.01", "S 0.00 3.89 1.61", "S 0.00 3.84 -1.58", "Nb 1.73 -1.00 0.07", "S 3.36 -1.94 1.61", "S 3.32 -1.92 -1.57", "Nb 3.38 1.95 -0.02", "S -5.04 0.97 1.52", "S -5.00 0.95 -1.59", "Nb -4.97 -0.98 -0.01", "S -3.37 -1.94 1.61", "S -3.32 -1.92 -1.58", "Nb -3.37 1.95 -0.02", "S -1.81 1.05 1.66", "S -1.64 0.95 -1.48", "S -3.36 3.88 1.52", "S -3.32 3.86 -1.59", "Nb 0.00 -3.90 -0.02", "Nb -1.72 -1.00 0.07", "S 0.00 -2.09 1.66", "S 0.00 -1.90 -1.47"], "top_of_the_path": ["Ni -0.89 0.29 0.18", "Nb 0.36 2.24 1.00", "S 1.96 0.82 1.96", "S 1.38 1.13 -1.11", "Nb -1.70 4.91 0.24", "S 0.03 4.31 2.05", "S -0.02 3.70 -1.03", "Nb 1.73 -0.97 -0.01", "S 3.31 -1.93 1.57", "S 3.36 -1.90 -1.55", "Nb 3.41 1.95 0.20", "S -4.92 0.88 1.46", "S -5.00 1.03 -1.62", "Nb -5.09 -0.98 -0.27", "S -3.22 -1.85 0.97", "S -3.80 -2.20 -2.12", "Nb -3.18 1.85 0.05", "S -1.63 1.30 1.95", "S -1.86 0.72 -1.70", "S -3.39 3.87 1.65", "S -3.23 3.81 -1.43", "Nb 0.01 -3.92 -0.21", "Nb -1.76 -1.62 -1.17", "S -0.31 -1.71 1.08", "S 0.35 -2.12 -2.00"]}, "run_times": ["relaxation with rev-vdW-DF2 in our DFT code (3 atoms): 11 s on 8 vCPUs (AMD EPYC).", "starting structures, relaxed by the learned potential PET-MAD-S 1.6 (48 atoms): 43 s on 4 vCPUs (AMD EPYC).", "rev-vdW-DF2 relaxations in our DFT code, with searches for lower electronic states, 10 runs (48 to 49 atoms): 61 to 564 s each on 16 vCPUs (AMD EPYC).", "a search for resting places and paths, by the learned potential PET-MAD-S 1.6 (49 atoms): 533 s on 8 vCPUs (AMD EPYC).", "rev-vdW-DF2 climbing elastic band in our DFT code, with a search for lower electronic states at its top, 3 runs (49 atoms): 465 to 764 s each on 16 vCPUs (AMD EPYC).", "single points in our DFT code, with searches for lower electronic states, by rev-vdW-DF2, r²SCAN+rVV10, RPBE, 4 runs (1 to 49 atoms): 522 to 2,011 s each on 16 vCPUs (AMD EPYC).", "single points in our DFT code, with searches for lower electronic states, by rev-vdW-DF2 (48 atoms): 130 s on 16 vCPUs (AMD EPYC).", "rev-vdW-DF2 relaxation of the solid metal in our DFT code (1 atoms): 10 s on 8 vCPUs (AMD EPYC)."]}